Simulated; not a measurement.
{"formula": "Sr3Cu2Sn4", "space_group": "C2/m", "property": "Mössbauer parameters", "of": {"nucleus": "119Sn"}, "method": {"name": "r²SCAN", "program": "dft", "known_error": "In our tests its isomer shifts missed 27 measured ones by 0.12 mm/s on average, and its splittings were typically a quarter off, and too large for tin(II)."}, "notes": ["The parameters are for atoms at rest. Velocities are for the γ ray of 23.87 keV. The splitting has the sign of eQVzz, for the excited level's tabulated quadrupole moment Q of −132 mb (Stone, IAEA, INDC(NDS)-0833, 2021). A site's number counts its element's sites in the structure's order.", "The isomer shift is against CaSnO₃ or SnO₂, from the density at the nucleus by a straight line that is fitted to the measured shifts of 27 sites. How well it ranks similar crystals hasn't been tested.", "Spin–orbit coupling is left out, which can move the gradients at and beside Sn. In our tests it moved some heavy elements' by next to nothing, and Bi's in Bi₂Se₃ by over half."], "values": {"sites": {"Sn1": {"isomer_shift_mm_per_s": 1.86, "quadrupole_splitting_mm_per_s": -0.99, "Vzz_1e21_V_per_m2": 10.9, "asymmetry": 0.77, "Vzz_axis": "at 64° to its shortest bond (to Cu)"}, "Sn2": {"isomer_shift_mm_per_s": 1.97, "quadrupole_splitting_mm_per_s": -0.89, "Vzz_1e21_V_per_m2": 10.5, "asymmetry": 0.45, "Vzz_axis": "along b"}}, "mean_isomer_shift_mm_per_s": 1.92}, "structure": {"cell": {"a": 12.432, "b": 4.548, "c": 9.276, "beta": 98.25}, "sites": [["Sr", "2a", 0, 0, 0], ["Sr", "4i", 0.3387, 0, 0.3409], ["Cu", "4i", 0.3936, 0, 0.7162], ["Sn", "4i", 0.0601, 0, 0.3792], ["Sn", "4i", 0.2823, 0, 0.9243]], "relaxed_in": "r²SCAN", "starting_structure": "a calculated one from the Alexandria database"}, "ground_state": {"method": "r²SCAN", "program": "dft", "energy_above_hull_meV_per_atom": 21, "magnetic_order": "none"}, "notes_on_the_results": {"notes": ["By Löwdin's projections, Sn1's valence shell holds 1.37 s and 3.21 p electrons, of which the p orbital along the axis of Vzz holds 0.91 electrons, and the two across it 1.15 each on average; Sn2's valence shell holds 1.37 s and 3.00 p electrons, of which the p orbital along the axis of Vzz holds 0.85 electrons, and the two across it 1.08 each on average. These counts move charge from anions to cations, so they compare only between sites with like neighbours, and to about 0.03 electron. In our tests such counts followed large changes of a gradient, but not always those of about 10%. In a few test crystals an s electron was worth about +3.6 mm/s of shift, and a p electron −0.4."]}, "run_times": {"this_property": ["r²SCAN single point with electric field gradients, 2 runs (9 atoms): 18 s (750 k-points) and 35 s (1,620 k-points) on 16 vCPUs (AMD EPYC).", "r²SCAN single point (9 atoms, 384 k-points): 18 s on 16 vCPUs (AMD EPYC).", "Together these used 19 vCPU-minutes."]}}